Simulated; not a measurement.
{"formula": "ErCrO4", "space_group": "I4_122", "property": "lattice thermal conductivity", "of": {"temperature_K": 300}, "method": {"name": "the phonons' Boltzmann equation with three-phonon, four-phonon and isotope scattering but none by spins, and wave-like tunnelling between branches, on forces from r²SCAN+U", "program": "Our DFT code, phono3py 4.13 and FourPhonon 1.3, with our own scripts for the force constants", "known_error": "Our test against measurement left out runs that failed such a check."}, "notes": ["The forces are those of the ferromagnetic state that was calculated, at 0 K. Heat that the spins carry is left out, and so is their scattering of phonons. That scattering would lower the lattice's part, above all where the spins are disordered. In our test at 300 K, MnF₂, MnO and MnTe, and NiO and Fe₂O₃ with a U, came out at 0.7 to 1.4 times their measured conductivities, but Cr₂O₃ at 3.4 times.", "The 4f levels of Er, which scatter phonons and hold heat in a real crystal, are left out.", "Wavevectors q are in the reciprocal axes of the conventional cell.", "Our tests of these vibrations against measurement had no crystal with a partly filled 4f shell in the core.", "The remaining notes are on the crystal's structure and ground state.", "Er is calculated as trivalent, with its 4f electrons held in the core, so their moment and levels are left out. Its PAW file is pslibrary's, regenerated with an added f projector that was set by agreement with VASP.", "r²SCAN+U can choose the wrong magnetic order, or give one to a crystal that really has none.", "With a U, an order of the d orbitals can distort a crystal far more than it really does."], "caution": "Some of these results are doubtful; see the notes after them.", "structure": {"cell": {"a": 7.046, "c": 6.193}, "sites": [["Er", "4a", 0, 0, 0], ["Cr", "4b", 0, 0, 0.5], ["O", "16g", 0.0048, 0.6841, 0.9256]], "relaxed_in": "r²SCAN+U (U = 1 eV on Cr)", "starting_structure": "a measured one from the Crystallography Open Database"}, "values": {"conductivity_W_per_m_K": null}, "ground_state": {"method": "r²SCAN+U", "program": "our DFT code", "energy_above_hull_meV_per_atom": 0, "magnetic_order_without_4f_moments": "ferromagnetic"}, "notes_on_the_results": {"notes": ["Those differ slightly, which adds to the error of any difference between the runs, and can by itself fail a check.", "The conductivity isn't settled, since the fitted force constants miss the harmonic forces by 7.5%, where the limit is 5%. That is a failure of the fit, which in a magnet or a metal can come of the electrons changing their state as the atoms move.", "The fitted force constants miss the cubic forces by 27.4%, where the limit is 25%. That is a failure of the fit, which in a magnet or a metal can come of the electrons changing their state as the atoms move. The solution itself came to 5.84 W/(m K), as a mean over directions. That and the figures below may be far off, and count as no values. The force constants were fitted to the forces in 112 randomly displaced supercells, with Born charges found by perturbation theory in our DFT code with PBEsol+U, on the crystal as relaxed in that, with a U of 2.8 eV on Cr.", "By direction, the solution came to 5.03 W/(m K) in the plane of a and b, and 7.48 along c.", "The heat capacity is 2.46 MJ/(m³ K). In displacements as large as classical thermal motion's, the cubic forces are 16% of the harmonic ones. The strongest bonds set that figure, which says little of a loosely held atom. Over all the modes, most of which carry little heat, the phonons' widths are on average 2.6% of their frequencies. Four-phonon collisions make 6% of the scattering of those that carry the heat.", "Half of the heat is carried by phonons below 65 cm⁻¹, and nine tenths below 181, in a spectrum that reaches 951 and whose widest gap runs from 448 to 736. Half is carried by free paths of over 25 nm, in modes that hold 1.4% of the heat capacity. Half is carried by phonons that are faster than 2.9 km/s, and half by those that live longer than 8.1 ps. These medians follow whichever modes still carry the heat, so more scattering can raise them.", "By frequency, in steps of 50 cm⁻¹ from zero, the shares of the heat are 28, 48, 11, 4, 2, 1 and 2%, with 4% above 350. By branch, counted from the lowest at each wavevector, the first 6 carry 31, 26, 21, 1, 2 and 4%, and the other 30 together 16%.", "These are the 8 modes with the largest shares of the heat on this mesh of 686 wavevectors, each with its number of equivalent wavevectors, its frequency, speed and lifetime, and their joint share: branch 3 at q = (1/7, 0, 1/7), ×8, 65 cm⁻¹, 6.2 km/s, 13 ps, 4.7%; branch 3 at q = (1/7, 0, 0), ×4, 43 cm⁻¹, 6.0 km/s, 19 ps, 3.5%; branch 3 at q = (1/7, 1/7, 1/7), ×8, 72 cm⁻¹, 5.7 km/s, 12 ps, 3.2%; branch 1 at q = (1/7, 0, 1/7), ×8, 25 cm⁻¹, 2.6 km/s, 42 ps, 2.6%; branch 2 at q = (1/7, 0, 0), ×4, 20 cm⁻¹, 2.9 km/s, 64 ps, 2.6%; branch 2 at q = (1/7, 0, 1/7), ×8, 39 cm⁻¹, 3.9 km/s, 17 ps, 2.4%; branch 3 at q = (0, 0, 1/7), ×2, 56 cm⁻¹, 7.1 km/s, 16 ps, 2.4%; branch 1 at q = (1/7, 0, 0), ×4, 12 cm⁻¹, 1.8 km/s, 140 ps, 2.1%. The modes nearest Γ also stand for the longer waves that the mesh misses, so their shares, and those of the lowest frequencies, depend on the mesh.", "It would be 7% higher without four-phonon scattering, the same with one isotope of each element, and the same by relaxation times. Tunnelling between modes gives 6% of it, or 0.37 W/(m K), which is left out of the shares of the heat above. Our own correction for the longest sound waves, which phono3py's mesh samples poorly, gives 12% of the conductivity. In grains of 100 nm, whose walls scatter every phonon, it is 4.30 W/(m K), or 74% as much. That includes 0.37 W/(m K) of tunnelling, which was calculated again with the walls' scattering added to the modes' widths. Of the heat in those grains, tunnelling aside, half is carried below 75 cm⁻¹ and nine tenths below 234, and the lowest three branches carry 70%. With tunnelling, the conductivity within such a grain is 3.72 W/(m K) along a, 3.72 along b and 5.48 along c. Tunnelling isn't calculated again for the mean values without four-phonon scattering and with one isotope of each element, but is held at 0.37 W/(m K).", "By the fitted force constants, the lowest optical mode at Γ is 93 cm⁻¹, moving the atoms mostly perpendicular to c, with 98% of its kinetic energy on O; and the lowest mode of the waves that double the cell, at the zone-boundary point q = (0, 0, 1), is 52 cm⁻¹, moving the atoms mostly perpendicular to c, with 66% of its kinetic energy on Er, 17% on Cr and 17% on O. A mode can be low because its atoms are heavy, so these shares needn't show which atom is held most loosely.", "A separate calculation of its harmonic spectrum, by frozen waves, found no imaginary mode at its own wavevectors.", "The remaining notes are on the crystal's structure and ground state.", "The crystal's structure is within 0.1 Å of space group I4_1/amd.", "The crystal's relaxation began in space group I4_1/amd with 12 atoms in the primitive cell, and didn't keep that symmetry.", "In our tests on oxides of tetravalent or pentavalent Cr, so narrow a gap in r²SCAN with a U was typically a quarter of HSE06's. So it may be several times too narrow, though the only one that we could set against measurement was too wide."]}, "run_times": {"this_property": ["Drawing of randomly displaced supercells: 1 s on 4 vCPUs (AMD EPYC).", "Our DFT code, r²SCAN+U single point, 120 runs (spin-polarised): from 48 s (36 atoms, 50 k-points) to 14 min (60 atoms, 72 k-points) on 16 vCPUs, summing to 5.7 h.", "Our DFT code, r²SCAN+U single point, with its SCF unconverged, 2 runs (60 atoms, spin-polarised): 13 min (25 k-points) and 25 min (36 k-points) on 16 vCPUs (AMD EPYC).", "Our DFT code, r²SCAN+U single point, 2 runs (60 atoms, spin-polarised): 17 min (25 k-points) and 40 min (36 k-points) on 32 vCPUs (AMD EPYC).", "Our DFT code, PBEsol+U single point, 5 runs (12 atoms, spin-polarised): from 7 s (32 k-points, light settings) to 20 s (256 k-points) on 4 vCPUs (AMD EPYC), summing to 59 s.", "Our DFT code, PBEsol+U search for the lowest filling of the orbitals, 2 runs (12 atoms, 3×3×3 k-mesh, spin-polarised, light settings): 7 to 49 s each on 4 vCPUs (AMD EPYC).", "Our DFT code, PBEsol+U relaxation (12 atoms, 5×5×5 k-mesh, spin-polarised, 8 steps): 1.7 min on 4 vCPUs (AMD EPYC).", "Our DFT code, PBEsol+U relaxation (12 atoms, 256 k-points, spin-polarised, 2 steps): 21 s on 16 vCPUs (AMD EPYC).", "Our DFT code, PBEsol+U single point with band energies (12 atoms, 256 k-points, bands at 97 k-points, spin-polarised): 45 s on 16 vCPUs (AMD EPYC).", "Our DFT code, PBEsol+U single point with band energies, 2 runs (12 atoms, 256 k-points, spin-polarised): 37 s (bands at 10 k-points) and 52 s (bands at 39 k-points) on 4 vCPUs (AMD EPYC).", "Our DFT code, PBEsol+U DFPT permittivity and Born charges with their ground state (12 atoms, 256 k-points, 256-point k-mesh for the field's response in a reduced basis, 1,280-point k-mesh for the sum of the electric susceptibility, spin-polarised): 5.3 min on 16 vCPUs (AMD EPYC).", "phono3py and FourPhonon, phonon Boltzmann transport with three-phonon scattering and randomly sampled four-phonon processes, after a fit of force constants to given forces (12 atoms, 686 three-phonon q-points): 2.4 min on 16 vCPUs (Intel Xeon).", "Together these used 134 vCPU-hours."]}}